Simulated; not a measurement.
{"formula": "LaMg2Ag4", "space_group": "I4/mmm", "property": "plasma frequency and Fermi velocity", "method": {"name": "r²SCAN", "program": "The DFT code and BoltzTraP2 26.3.1", "known_error": "In our tests on 28 metals, its plasma frequencies missed the measured ones by 13% in the median and were mostly too high, most of all in the magnets Fe and FeSn, at 1.7 and 2.6 times the measured."}, "notes": ["BoltzTraP2 interpolated the bands from 936 irreducible k-points. The sums over the Fermi surface are at 300 K, without spin–orbit coupling. The plasma frequency is Drude's, unscreened. All electrons are taken to have one mean free path λ, which isn't calculated. Correlations that make electrons heavier are left out."], "values": {"plasma_frequency_eV": 4.9, "rms_fermi_velocity_1e5_m_per_s": 5.86, "resistivity_times_mean_free_path_1e-16_ohm_m2": 13.1, "lowest_plasma_frequency_eV": 4.76, "highest_plasma_frequency_eV": 5.16, "resistivity_times_mean_free_path_along_best_axis_1e-16_ohm_m2": 11.3, "resistivity_times_mean_free_path_along_worst_axis_1e-16_ohm_m2": 14.2}, "structure": {"cell": {"a": 7.179, "c": 5.658}, "sites": [["La", "2a", 0, 0, 0], ["Mg", "4d", 0, 0.5, 0.25], ["Ag", "8h", 0.3063, 0.3063, 0]], "relaxed_in": "r²SCAN", "starting_structure": "a calculated one from the Open Quantum Materials Database"}, "ground_state": {"method": "r²SCAN", "program": "dft", "energy_above_hull_meV_per_atom": 0, "magnetic_order": "none"}, "notes_on_the_results": {"notes": ["The plasma frequency is 4.76 eV in the ab plane and 5.16 along c, with a root mean square of 4.90. On their own k-mesh, these sums have 0.56 states per eV and atom at the Fermi level.", "The resistivity times λ is 14.2 × 10⁻¹⁶ Ω m² in the ab plane and 11.3 along c, with a harmonic mean of 13.1."]}, "run_times": {"this_property": ["r²SCAN single point with band energies, 2 runs (7 atoms, 7×7×7 k-mesh): 13 s (bands at 59 k-points) and 23 s (bands at 150 k-points) on 4 vCPUs (AMD EPYC).", "r²SCAN single point with band energies, 5 runs (7 atoms, 7×7×7 k-mesh): from 11 s (bands at 349 k-points) to 17 s (bands at 936 k-points) on 16 vCPUs (AMD EPYC), summing to 67 s.", "BoltzTraP2, band interpolation and Boltzmann transport, 4 runs (7 atoms, 4 bands): from 6 s (59 irreducible k-points) to 9 s (936 irreducible k-points) on 4 vCPUs (AMD EPYC), summing to 28 s.", "Together these used 22 vCPU-minutes."]}}